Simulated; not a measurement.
{"formula": "Mg8Pd2Bi", "space_group": "C2/m", "property": "orbital make-up of the electronic states", "method": {"name": "r²SCAN, with Löwdin's projections of the states", "program": "our DFT code", "known_error": "In our tests on 61 crystals, our DFT code and VASP agreed within 0.05 eV on a centre and 1 point on a share nine times in ten, but another choice of orbitals often changes a share by 10 to 60% of itself, and typically moves a centre by 0.1 eV, or by 0.3 for an early metal's d and 0.7 for a metal's p."}, "notes": ["Our DFT code projects the states on free atoms' orbitals, made orthogonal by Löwdin's method, and our own script averages over energy, so counts and shares are approximate.", "A shell's centre is the mean energy of the middle 80% of its filled states, over all its element's atoms, and its marks are the means around their 10% and 90% points. Its count includes its share of the bonds, so a formally empty shell has one too.", "Energies are from the Fermi level, and states are counted down to −12 eV, or −17 for Bi 6s and Bi 6p. A shell may have gaps between its marks, so its centre is a mean and needn't be a level. Weight in a distant band can pull a mark far out, and the centre too.", "Densities of states are of both spins, and are converged to about 5%, except beside narrow peaks and in dips. Those at the Fermi level are averaged over about 0.1 eV, so beside a steep edge they take in its tail.", "These states are calculated without spin–orbit coupling, which would split Bi 6p."], "caution": "Some of these results are doubtful; see the notes after them.", "values": {"filled_shells": {"Pd 4d": {"electrons_per_atom": 9.7, "centre_eV": -3.43, "lower_mark_eV": -4.1, "upper_mark_eV": -2.7}, "Bi 6s": {"electrons_per_atom": 1.9, "centre_eV": -11.42, "lower_mark_eV": -11.7, "upper_mark_eV": -7.4}, "Bi 6p": {"electrons_per_atom": 4.8, "centre_eV": -3.0, "lower_mark_eV": -5.1, "upper_mark_eV": -1.1}}, "states_at_the_fermi_level_per_eV_per_atom": 0.37, "mean_states_per_eV_per_atom_in_ranges_from_the_fermi_level": {"−1.5 to 0 eV": 0.34, "−0.3 to 0 eV": 0.35, "0 to 0.3 eV": 0.35, "0 to 1.5 eV": 0.32}, "shares_at_the_fermi_level_percent": {"Bi 6p": 8, "Pd 4d": 5, "the rest": 86}, "states_at_the_fermi_level_per_eV_per_atom_of_its_element": {"Pd 4d": 0.099, "Bi 6s": 0.017, "Bi 6p": 0.35}}, "structure": {"cell": {"a": 16.217, "b": 4.384, "c": 6.993, "beta": 111.84}, "sites": [["Mg", "4i", 0.1027, 0, 0.478], ["Mg", "4i", 0.1815, 0, 0.9461], ["Mg", "4i", 0.3011, 0, 0.693], ["Mg", "4i", 0.4676, 0, 0.2624], ["Pd", "4i", 0.3157, 0, 0.3194], ["Bi", "2a", 0, 0, 0]], "relaxed_in": "r²SCAN", "starting_structure": "a calculated one from the Alexandria database"}, "ground_state": {"method": "r²SCAN", "program": "our DFT code", "energy_above_hull_meV_per_atom": 42, "magnetic_order": "none"}, "notes_on_the_results": {"notes": ["Within 1.5 eV of the Fermi level the density of states, per eV and atom and averaged over about 0.1 eV, is highest (0.40) at the upper end of that range. Within 1.5 eV of the Fermi level it is lowest (0.26) at −0.95 eV.", "The rest of the states lies in shells that aren't named, such as most elements' outer s, or in no orbital, as between the atoms. At the Fermi level it is so large that the named shells are a poor description. Most metals' empty p shells aren't projected on, so their neighbours' counts and shares take in part of that weight.", "The remaining notes are on the crystal's structure and ground state.", "The crystal's relaxation began in space group Cm with 11 atoms in the primitive cell, and ended within 0.03 Å of the higher symmetry of space group C2/m."]}, "run_times": {"this_property": ["Our DFT code, r²SCAN single point with density of states (11 atoms, 486 k-points, 2,560-point k-mesh for the density of states): 2.2 min on 16 vCPUs (AMD EPYC)."]}}